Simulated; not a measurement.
{"material": "amorphous Si₁O₁.₇₁N₀.₁₉ on Si", "family": "amorphous insulators on silicon, germanium and other cubic channels", "design": {"channel": "Si", "host": "Si", "guest": null, "share": 0.4, "nitrogen": 0.1}, "what": "one periodic stack of amorphous Si₁O₁.₇₁N₀.₁₉ and Si(001), with two interfaces", "formula": "N10O91Si133", "method": "A stack is periodic, with two abrupt interfaces on Si(001), and has no native oxide, interlayer, hydrogen or fixed charge. The insulator has just enough extra anions to take the electrons of the faces' cut bonds. The insulator was melted and quenched between the faces by the learned potential PET-MAD, with every mass set to 25 u, under restraints that keep the channel whole, its back bonds free of anions, the anions apart and the film unpolarised. Then r²SCAN relaxed it for up to about eight steps at one k-point, with the channel's inner planes held, and lined up the two sides by the potentials at their atoms. The insulator's edges are medians over 6 cells of the glass alone, which PET-MAD quenched and r²SCAN relaxed. They are from PBE0 with 1/ε∞ of exact exchange, in one snapshot of PET-MAD's zero-point and 300 K vibrations. The channel's edges are HSE06's at r²SCAN's lattice, with the valence edge raised as spin–orbit coupling raises r²SCAN's. The code is our DFT code, but for the channel's lattice and spin–orbit shift and the glass's ε∞, which are VASP's.", "check_against_measurements": {"summary": "This method failed its check, against internal photoemission from one group on 12 channels and photoemission from seven groups on silicon. Between channels, a change in the insulator's conduction edge over the channel's valence edge was 0.68 eV off (root mean square), where 0.5 was allowed and predicting no change gives 0.70. A change of insulator was 0.69 eV off for electrons, against 0.64, and 0.87 for holes, against 0.92. Without silica, both were about twice as far off as predicting no change. Against internal photoemission, the conduction edges of insulators other than silica lay 0.5 eV too low on silicon, on average, and 0.5 eV too high on germanium. Barriers for holes were 0.7 eV too high on average, and Al₂O₃'s and HfO₂'s on silicon 0.9 to 2.3 eV too high. Nine of the alloy channels weren't compared, SiGe among them. The channel's gap, which the barrier for electrons subtracts, is unchecked, as are the density, the permittivity and the bonds.", "properties": {}}, "caveats": ["The potential feels no long-range field, and it sets where the ions near the interface end up, and so the interface's dipole. Melting eight pairs again in r²SCAN moved their mean barriers by up to 0.7 eV, and the standard errors leave that out.", "A stack has a gap if r²SCAN gives it over 0.3 eV at its one k-point. The others are averaged in, and the mean is unsound if they are the majority.", "By our own rule, a cell is partly crystallised if its cations' strongest Bragg peak is over half a perfect crystal's. Glassy ones have 0.15 to 0.4 of it, and some lie between.", "The hybrid's gaps of these glasses can miss those of real films by about 2 eV either way. Silica's is 9.9 eV against a measured 8.9 (Afanas'ev and Stesmans, 2000)."], "against_photoemission": "This very pair wasn't compared. In the check's SiO₂ on Si, the insulator's conduction edge over the channel's valence edge is 0.11 eV below the median of 3 series of measurements (whose values span 0.2 eV), and the barrier for holes is 1.13 eV above the median of 5 series of measurements (whose values span 0.5 eV). Nitrogen moves the valence edge, and this design may miss by another amount.", "this_stack": {"electron_barrier_ev": 2.207, "hole_barrier_ev": 5.223, "r2scan_gap_at_one_k_point_ev": 0.409}, "mean_of_all_stacks": {"electron_barrier_ev": 2.568, "hole_barrier_ev": 4.861, "percent_with_a_gap": 100.0}, "partly_crystallised": false, "strongest_bragg_peak_of_the_cations": 0.228, "mean_atom_of_the_channel_faces": {"bonds_to_insulator_anions": 2.0, "bonds_to_insulator_cations": 0.0, "bonds_along_the_face": 0.0, "share_with_under_four_bonds": 0.062}, "largest_force_left_ev_angstrom": 0.137, "quench_ps": 13.8, "structure_from_learned_potential": {"lattice_angstrom": [[10.88, 0.0, 0.0], [0.0, 10.88, 0.0], [0.0, 0.0, 32.716]], "sites_fractional": [["Si", 0.0209, 0.0239, 0.4109], ["Si", 0.2368, 0.2178, 0.4173], ["Si", 0.9888, 0.5214, 0.4116], ["Si", 0.2644, 0.7602, 0.4123], ["Si", 0.4684, 0.9764, 0.4161], ["Si", 0.7349, 0.2206, 0.4426], ["Si", 0.5261, 0.5041, 0.4162], ["Si", 0.6787, 0.739, 0.4285], ["Si", 0.1244, 0.3775, 0.3805], ["Si", 0.3731, 0.1224, 0.3725], ["Si", 0.1232, 0.8739, 0.3715], ["Si", 0.3778, 0.6129, 0.3752], ["Si", 0.6281, 0.3728, 0.371], ["Si", 0.8546, 0.1351, 0.3812], ["Si", 0.6162, 0.8745, 0.3759], ["Si", 0.8567, 0.651, 0.3791], ["Si", 0.9927, 0.2532, 0.3367], ["Si", 0.2499, 0.9978, 0.3309], ["Si", 0.9949, 0.7486, 0.3327], ["Si", 0.2468, 0.4961, 0.334], ["Si", 0.5006, 0.2495, 0.3322], ["Si", 0.748, 0.0006, 0.3356], ["Si", 0.4969, 0.7458, 0.333], ["Si", 0.7539, 0.5039, 0.3339], ["Si", 0.125, 0.125, 0.291], ["Si", 0.375, 0.375, 0.291], ["Si", 0.125, 0.625, 0.291], ["Si", 0.375, 0.875, 0.291], ["Si", 0.625, 0.125, 0.291], ["Si", 0.875, 0.375, 0.291], ["Si", 0.625, 0.625, 0.291], ["Si", 0.875, 0.875, 0.291], ["Si", 0.0, 0.0, 0.2494], ["Si", 0.25, 0.25, 0.2494], ["Si", 0.0, 0.5, 0.2494], ["Si", 0.25, 0.75, 0.2494], ["Si", 0.5, 0.0, 0.2494], ["Si", 0.75, 0.25, 0.2494], ["Si", 0.5, 0.5, 0.2494], ["Si", 0.75, 0.75, 0.2494], ["Si", 0.125, 0.375, 0.2078], ["Si", 0.375, 0.125, 0.2078], ["Si", 0.125, 0.875, 0.2078], ["Si", 0.375, 0.625, 0.2078], ["Si", 0.625, 0.375, 0.2078], ["Si", 0.875, 0.125, 0.2078], ["Si", 0.625, 0.875, 0.2078], ["Si", 0.875, 0.625, 0.2078], ["Si", 0.0, 0.25, 0.1663], ["Si", 0.25, 0.0, 0.1663], ["Si", 0.0, 0.75, 0.1663], ["Si", 0.25, 0.5, 0.1663], ["Si", 0.5, 0.25, 0.1663], ["Si", 0.75, 0.0, 0.1663], ["Si", 0.5, 0.75, 0.1663], ["Si", 0.75, 0.5, 0.1663], ["Si", 0.125, 0.125, 0.1247], ["Si", 0.375, 0.375, 0.1247], ["Si", 0.125, 0.625, 0.1247], ["Si", 0.375, 0.875, 0.1247], ["Si", 0.625, 0.125, 0.1247], ["Si", 0.875, 0.375, 0.1247], ["Si", 0.625, 0.625, 0.1247], ["Si", 0.875, 0.875, 0.1247], ["Si", 0.0014, 0.9985, 0.0848], ["Si", 0.2531, 0.2519, 0.0819], ["Si", 0.0035, 0.5017, 0.0839], ["Si", 0.2569, 0.7413, 0.0833], ["Si", 0.4986, 0.0071, 0.0836], ["Si", 0.7542, 0.2421, 0.0828], ["Si", 0.5063, 0.4982, 0.0821], ["Si", 0.752, 0.7436, 0.0844], ["Si", 0.1391, 0.3926, 0.0418], ["Si", 0.3785, 0.1305, 0.0385], ["Si", 0.124, 0.867, 0.0467], ["Si", 0.3895, 0.6268, 0.0388], ["Si", 0.6325, 0.3686, 0.0417], ["Si", 0.8843, 0.1201, 0.0407], ["Si", 0.634, 0.8809, 0.0473], ["Si", 0.8744, 0.6172, 0.042], ["Si", 0.0019, 0.2713, 0.0072], ["Si", 0.2608, 0.9754, 0.0067], ["Si", 0.9875, 0.7584, 0.0046], ["Si", 0.2872, 0.4896, 0.995], ["Si", 0.4922, 0.2754, 0.9974], ["Si", 0.7815, 0.9643, 0.0028], ["Si", 0.4893, 0.7919, 0.0047], ["Si", 0.784, 0.4612, 0.0014], ["O", 0.4217, 0.7439, 0.5959], ["O", 0.5851, 0.6946, 0.8459], ["O", 0.3658, 0.8735, 0.9981], ["O", 0.5163, 0.5772, 0.9375], ["N", 0.2607, 0.5492, 0.9452], ["Si", 0.8873, 0.3065, 0.8063], ["O", 0.8169, 0.497, 0.5957], ["O", 0.076, 0.0799, 0.7306], ["N", 0.0922, 0.5933, 0.7821], ["O", 0.7593, 0.2285, 0.6367], ["O", 0.0529, 0.8762, 0.5921], ["Si", 0.9023, 0.1828, 0.5161], ["N", 0.5342, 0.1751, 0.8635], ["Si", 0.7165, 0.9093, 0.6614], ["O", 0.0023, 0.6427, 0.5729], ["O", 0.3773, 0.5128, 0.5955], ["Si", 0.4311, 0.1527, 0.8216], ["N", 0.6231, 0.6029, 0.4355], ["O", 0.8754, 0.1456, 0.6979], ["Si", 0.1149, 0.6039, 0.9308], ["O", 0.8031, 0.8179, 0.8399], ["O", 0.413, 0.7974, 0.6733], ["N", 0.4081, 0.2583, 0.5987], ["Si", 0.4702, 0.5322, 0.7593], ["Si", 0.8956, 0.1221, 0.8967], ["O", 0.4121, 0.5271, 0.8685], ["O", 0.2001, 0.7414, 0.5407], ["O", 0.8557, 0.1929, 0.5634], ["O", 0.0576, 0.6878, 0.9669], ["O", 0.0943, 0.2215, 0.9711], ["O", 0.6381, 0.8943, 0.8905], ["O", 0.7334, 0.4976, 0.9564], ["O", 0.5983, 0.5812, 0.5705], ["Si", 0.0241, 0.3854, 0.8867], ["O", 0.2234, 0.719, 0.4592], ["Si", 0.9435, 0.7661, 0.6762], ["O", 0.8576, 0.8846, 0.6753], ["Si", 0.4868, 0.6126, 0.6021], ["O", 0.4839, 0.0294, 0.9307], ["O", 0.2078, 0.723, 0.737], ["O", 0.9221, 0.9584, 0.7841], ["Si", 0.7103, 0.4872, 0.5621], ["Si", 0.1109, 0.4104, 0.6661], ["O", 0.781, 0.3622, 0.4501], ["O", 0.4793, 0.2754, 0.5177], ["O", 0.1895, 0.0017, 0.9636], ["O", 0.7935, 0.1494, 0.4835], ["O", 0.5845, 0.2183, 0.448], ["Si", 0.5468, 0.5485, 0.8459], ["Si", 0.9931, 0.4938, 0.7974], ["O", 0.0321, 0.4647, 0.6284], ["Si", 0.8645, 0.4276, 0.4846], ["O", 0.1132, 0.5139, 0.7018], ["O", 0.3424, 0.5723, 0.7813], ["Si", 0.089, 0.6332, 0.7298], ["Si", 0.5945, 0.9313, 0.9358], ["N", 0.9661, 0.4142, 0.8391], ["O", 0.5889, 0.9095, 0.5403], ["O", 0.2235, 0.9215, 0.875], ["Si", 0.0414, 0.9509, 0.4954], ["O", 0.9597, 0.057, 0.9362], ["O", 0.6709, 0.0382, 0.6794], ["N", 0.6588, 0.2712, 0.7124], ["O", 0.1532, 0.1353, 0.8972], ["O", 0.7731, 0.4932, 0.5178], ["Si", 0.7346, 0.216, 0.5894], ["O", 0.3021, 0.2206, 0.8367], ["O", 0.3864, 0.3791, 0.9895], ["Si", 0.2619, 0.8005, 0.4992], ["O", 0.0673, 0.279, 0.6824], ["Si", 0.4903, 0.1716, 0.9143], ["Si", 0.5423, 0.2788, 0.7423], ["Si", 0.6821, 0.1594, 0.8484], ["Si", 0.0297, 0.0616, 0.7769], ["Si", 0.1028, 0.1007, 0.942], ["O", 0.508, 0.9949, 0.4649], ["O", 0.9481, 0.3225, 0.5066], ["O", 0.756, 0.2723, 0.8248], ["Si", 0.2413, 0.7738, 0.8733], ["O", 0.4614, 0.406, 0.7344], ["O", 0.358, 0.7334, 0.9011], ["O", 0.643, 0.4817, 0.8777], ["O", 0.065, 0.0535, 0.6506], ["O", 0.4599, 0.4264, 0.4539], ["O", 0.7052, 0.9968, 0.9614], ["Si", 0.2366, 0.6743, 0.7837], ["O", 0.7153, 0.0374, 0.8216], ["O", 0.9264, 0.0283, 0.8594], ["O", 0.9735, 0.1921, 0.7943], ["O", 0.3626, 0.8709, 0.4212], ["N", 0.2548, 0.7798, 0.8202], ["O", 0.1909, 0.9338, 0.4952], ["O", 0.3274, 0.2314, 0.4578], ["Si", 0.3461, 0.3815, 0.6139], ["Si", 0.6914, 0.7718, 0.8695], ["Si", 0.5985, 0.9754, 0.5839], ["O", 0.1479, 0.0159, 0.8023], ["O", 0.8838, 0.8593, 0.9906], ["O", 0.9758, 0.9476, 0.4514], ["Si", 0.5159, 0.2449, 0.5638], ["O", 0.0148, 0.4969, 0.9196], ["O", 0.6532, 0.3444, 0.5715], ["Si", 0.3855, 0.5906, 0.9136], ["O", 0.9845, 0.8331, 0.5199], ["O", 0.2517, 0.39, 0.6505], ["O", 0.0096, 0.0818, 0.5169], ["O", 0.6474, 0.7921, 0.6817], ["Si", 0.3907, 0.8553, 0.6279], ["O", 0.7338, 0.6826, 0.9071], ["O", 0.9478, 0.2633, 0.898], ["O", 0.9018, 0.4136, 0.7688], ["O", 0.7097, 0.9157, 0.6113], ["O", 0.9585, 0.5186, 0.4612], ["O", 0.4805, 0.9637, 0.6137], ["O", 0.9593, 0.6982, 0.7203], ["O", 0.1232, 0.1243, 0.429], ["O", 0.8914, 0.3611, 0.991], ["N", 0.5012, 0.2001, 0.7812], ["Si", 0.2482, 0.24, 0.8816], ["O", 0.7493, 0.1443, 0.8936], ["Si", 0.9398, 0.5676, 0.6099], ["O", 0.259, 0.9189, 0.6277], ["Si", 0.6582, 0.5592, 0.9204], ["O", 0.897, 0.6627, 0.6448], ["Si", 0.2542, 0.9421, 0.8256], ["O", 0.5582, 0.5054, 0.7991], ["O", 0.5345, 0.6011, 0.6492], ["O", 0.4101, 0.8066, 0.5035], ["O", 0.3854, 0.0069, 0.8198], ["O", 0.5567, 0.2423, 0.9531], ["Si", 0.8401, 0.9572, 0.8256], ["Si", 0.7339, 0.1757, 0.6839], ["O", 0.5146, 0.6441, 0.7296], ["Si", 0.1138, 0.9213, 0.6344], ["Si", 0.4636, 0.2854, 0.4683], ["Si", 0.5407, 0.8784, 0.4947], ["O", 0.6572, 0.8117, 0.4726], ["O", 0.356, 0.2365, 0.9154], ["O", 0.1709, 0.3662, 0.8828], ["O", 0.13, 0.6861, 0.8892], ["Si", 0.0612, 0.7708, 0.5568], ["N", 0.6151, 0.128, 0.5746], ["O", 0.5555, 0.8066, 0.9598], ["Si", 0.5271, 0.7067, 0.685], ["Si", 0.0191, 0.1384, 0.6888], ["O", 0.0816, 0.8132, 0.6671]]}, "structure_after_r2scan": {"lattice_angstrom": [[10.88, 0.0, 0.0], [0.0, 10.88, 0.0], [0.0, 0.0, 32.716]], "sites_fractional": [["Si", 0.0258, 0.0254, 0.4093], ["Si", 0.2367, 0.2244, 0.4129], ["Si", 0.0378, 0.5645, 0.4164], ["Si", 0.2508, 0.7492, 0.4134], ["Si", 0.4613, 0.9679, 0.4132], ["Si", 0.7453, 0.2236, 0.4384], ["Si", 0.5242, 0.5062, 0.4152], ["Si", 0.6938, 0.7413, 0.4231], ["Si", 0.1184, 0.3848, 0.3808], ["Si", 0.3707, 0.1194, 0.3711], ["Si", 0.1223, 0.8713, 0.3707], ["Si", 0.3725, 0.6127, 0.3742], ["Si", 0.618, 0.3811, 0.3669], ["Si", 0.8578, 0.1339, 0.379], ["Si", 0.6156, 0.8763, 0.374], ["Si", 0.8671, 0.6432, 0.3803], ["Si", 0.9969, 0.2551, 0.3365], ["Si", 0.2477, 0.9954, 0.3302], ["Si", 0.9919, 0.7477, 0.3324], ["Si", 0.2451, 0.4933, 0.3333], ["Si", 0.4977, 0.2454, 0.331], ["Si", 0.7473, 0.0004, 0.3344], ["Si", 0.4964, 0.7446, 0.333], ["Si", 0.7576, 0.5078, 0.3342], ["Si", 0.125, 0.125, 0.291], ["Si", 0.375, 0.375, 0.291], ["Si", 0.125, 0.625, 0.291], ["Si", 0.375, 0.875, 0.291], ["Si", 0.625, 0.125, 0.291], ["Si", 0.875, 0.375, 0.291], ["Si", 0.625, 0.625, 0.291], ["Si", 0.875, 0.875, 0.291], ["Si", 0.0, 0.0, 0.2494], ["Si", 0.25, 0.25, 0.2494], ["Si", 0.0, 0.5, 0.2494], ["Si", 0.25, 0.75, 0.2494], ["Si", 0.5, 0.0, 0.2494], ["Si", 0.75, 0.25, 0.2494], ["Si", 0.5, 0.5, 0.2494], ["Si", 0.75, 0.75, 0.2494], ["Si", 0.125, 0.375, 0.2078], ["Si", 0.375, 0.125, 0.2078], ["Si", 0.125, 0.875, 0.2078], ["Si", 0.375, 0.625, 0.2078], ["Si", 0.625, 0.375, 0.2078], ["Si", 0.875, 0.125, 0.2078], ["Si", 0.625, 0.875, 0.2078], ["Si", 0.875, 0.625, 0.2078], ["Si", 0.0, 0.25, 0.1663], ["Si", 0.25, 0.0, 0.1663], ["Si", 0.0, 0.75, 0.1663], ["Si", 0.25, 0.5, 0.1663], ["Si", 0.5, 0.25, 0.1663], ["Si", 0.75, 0.0, 0.1663], ["Si", 0.5, 0.75, 0.1663], ["Si", 0.75, 0.5, 0.1663], ["Si", 0.125, 0.125, 0.1247], ["Si", 0.375, 0.375, 0.1247], ["Si", 0.125, 0.625, 0.1247], ["Si", 0.375, 0.875, 0.1247], ["Si", 0.625, 0.125, 0.1247], ["Si", 0.875, 0.375, 0.1247], ["Si", 0.625, 0.625, 0.1247], ["Si", 0.875, 0.875, 0.1247], ["Si", 0.9999, 0.9994, 0.0841], ["Si", 0.2522, 0.2528, 0.0816], ["Si", 0.0021, 0.5027, 0.0834], ["Si", 0.255, 0.7432, 0.0829], ["Si", 0.4984, 0.0072, 0.0831], ["Si", 0.753, 0.2434, 0.0821], ["Si", 0.5043, 0.4996, 0.0816], ["Si", 0.7502, 0.745, 0.0839], ["Si", 0.1368, 0.3925, 0.041], ["Si", 0.3769, 0.1309, 0.0376], ["Si", 0.1216, 0.8674, 0.0454], ["Si", 0.3867, 0.6281, 0.0377], ["Si", 0.6298, 0.3695, 0.0406], ["Si", 0.8822, 0.1208, 0.0392], ["Si", 0.6312, 0.8807, 0.0458], ["Si", 0.8722, 0.6184, 0.041], ["Si", 0.9983, 0.2746, 0.0055], ["Si", 0.2578, 0.9772, 0.0056], ["Si", 0.984, 0.7598, 0.0033], ["Si", 0.2849, 0.4894, 0.9941], ["Si", 0.4888, 0.2769, 0.996], ["Si", 0.7791, 0.9645, 0.0012], ["Si", 0.484, 0.7945, 0.003], ["Si", 0.7808, 0.4628, 0.0002], ["O", 0.4229, 0.7448, 0.5927], ["O", 0.5783, 0.6953, 0.8435], ["O", 0.3609, 0.8755, 0.9936], ["O", 0.5119, 0.5769, 0.9349], ["N", 0.2557, 0.5486, 0.9436], ["Si", 0.8821, 0.3108, 0.8063], ["O", 0.8141, 0.5108, 0.5883], ["O", 0.07, 0.0867, 0.7314], ["N", 0.0933, 0.5893, 0.7779], ["O", 0.7611, 0.2385, 0.6348], ["O", 0.0531, 0.8879, 0.5913], ["Si", 0.9057, 0.1902, 0.5137], ["N", 0.5285, 0.1773, 0.8611], ["Si", 0.7182, 0.9117, 0.6593], ["O", 0.012, 0.6502, 0.5735], ["O", 0.3768, 0.5161, 0.5968], ["Si", 0.4252, 0.1518, 0.82], ["N", 0.6259, 0.609, 0.426], ["O", 0.8716, 0.1478, 0.6959], ["Si", 0.1102, 0.6035, 0.9298], ["O", 0.7935, 0.8174, 0.8365], ["O", 0.4175, 0.7954, 0.6699], ["N", 0.407, 0.2617, 0.5915], ["Si", 0.4696, 0.533, 0.7571], ["Si", 0.8896, 0.1217, 0.8954], ["O", 0.4065, 0.5258, 0.8661], ["O", 0.208, 0.7551, 0.5429], ["O", 0.8596, 0.2019, 0.5613], ["O", 0.0523, 0.691, 0.9644], ["O", 0.0867, 0.231, 0.967], ["O", 0.633, 0.8954, 0.8885], ["O", 0.7301, 0.4989, 0.9547], ["O", 0.591, 0.5787, 0.5642], ["Si", 0.0188, 0.3866, 0.8851], ["O", 0.2282, 0.7213, 0.4629], ["Si", 0.9412, 0.7682, 0.6739], ["O", 0.8589, 0.8897, 0.6742], ["Si", 0.4891, 0.6142, 0.5987], ["O", 0.4806, 0.0307, 0.9281], ["O", 0.2036, 0.7281, 0.7345], ["O", 0.915, 0.963, 0.7827], ["Si", 0.7072, 0.4893, 0.5556], ["Si", 0.1028, 0.4115, 0.6624], ["O", 0.7948, 0.3653, 0.4431], ["O", 0.4904, 0.2582, 0.5126], ["O", 0.185, 0.009, 0.9629], ["O", 0.7968, 0.1563, 0.4813], ["O", 0.594, 0.22, 0.442], ["Si", 0.5417, 0.5487, 0.8444], ["Si", 0.9915, 0.4953, 0.7954], ["O", 0.0124, 0.4652, 0.6278], ["Si", 0.8716, 0.4339, 0.4791], ["O", 0.123, 0.5195, 0.6962], ["O", 0.3423, 0.5798, 0.7772], ["Si", 0.0899, 0.6329, 0.726], ["Si", 0.5906, 0.9321, 0.9343], ["N", 0.9588, 0.422, 0.8379], ["O", 0.6004, 0.9161, 0.5364], ["O", 0.2177, 0.9188, 0.8742], ["Si", 0.0474, 0.9571, 0.4946], ["O", 0.9551, 0.0603, 0.9347], ["O", 0.6699, 0.0431, 0.6741], ["N", 0.6503, 0.2699, 0.7096], ["O", 0.1478, 0.1355, 0.8951], ["O", 0.7658, 0.4884, 0.511], ["Si", 0.7384, 0.2214, 0.5875], ["O", 0.2965, 0.2205, 0.8342], ["O", 0.3835, 0.3797, 0.9858], ["Si", 0.2693, 0.8091, 0.5003], ["O", 0.0609, 0.2846, 0.6826], ["Si", 0.4855, 0.1733, 0.9126], ["Si", 0.5373, 0.2778, 0.7409], ["Si", 0.6768, 0.1616, 0.8468], ["Si", 0.0236, 0.0658, 0.7777], ["Si", 0.0979, 0.1055, 0.9407], ["O", 0.5095, 0.9927, 0.4611], ["O", 0.9513, 0.3282, 0.503], ["O", 0.7483, 0.275, 0.8221], ["Si", 0.2352, 0.771, 0.8719], ["O", 0.4559, 0.4045, 0.7336], ["O", 0.3536, 0.7309, 0.8983], ["O", 0.6395, 0.4822, 0.8755], ["O", 0.0686, 0.0568, 0.6518], ["O", 0.4757, 0.4288, 0.4555], ["O", 0.7027, 0.9969, 0.9592], ["Si", 0.2333, 0.6777, 0.781], ["O", 0.7091, 0.0407, 0.8193], ["O", 0.9177, 0.0242, 0.8586], ["O", 0.9706, 0.1965, 0.7957], ["O", 0.3572, 0.8622, 0.4191], ["N", 0.2469, 0.7807, 0.8184], ["O", 0.1972, 0.9417, 0.4948], ["O", 0.3351, 0.2387, 0.4519], ["Si", 0.3411, 0.3798, 0.6086], ["Si", 0.6843, 0.7723, 0.8676], ["Si", 0.6037, 0.9753, 0.581], ["O", 0.1421, 0.0177, 0.8021], ["O", 0.881, 0.86, 0.9875], ["O", 0.9821, 0.9521, 0.4506], ["Si", 0.5213, 0.2422, 0.5596], ["O", 0.0104, 0.4954, 0.9186], ["O", 0.6546, 0.3462, 0.568], ["Si", 0.38, 0.5884, 0.9119], ["O", 0.9913, 0.8387, 0.5191], ["O", 0.2326, 0.3794, 0.6403], ["O", 0.0126, 0.0884, 0.5154], ["O", 0.6498, 0.7973, 0.6815], ["Si", 0.3927, 0.8558, 0.625], ["O", 0.7292, 0.682, 0.9043], ["O", 0.942, 0.2625, 0.8928], ["O", 0.8986, 0.4141, 0.7675], ["O", 0.7111, 0.9109, 0.6092], ["O", 0.967, 0.5325, 0.4622], ["O", 0.4815, 0.9634, 0.6092], ["O", 0.9577, 0.6931, 0.7167], ["O", 0.1276, 0.1263, 0.4265], ["O", 0.8879, 0.3633, 0.9882], ["N", 0.4938, 0.1936, 0.7782], ["Si", 0.2422, 0.2401, 0.8794], ["O", 0.7437, 0.1464, 0.8917], ["Si", 0.9339, 0.5754, 0.6072], ["O", 0.2611, 0.9199, 0.6272], ["Si", 0.6543, 0.559, 0.9188], ["O", 0.8875, 0.6715, 0.6413], ["Si", 0.2475, 0.9421, 0.8253], ["O", 0.5551, 0.5061, 0.7972], ["O", 0.5479, 0.6074, 0.6445], ["O", 0.4176, 0.8124, 0.5034], ["O", 0.379, 0.006, 0.8187], ["O", 0.5521, 0.2444, 0.951], ["Si", 0.8316, 0.9576, 0.8241], ["Si", 0.7319, 0.1796, 0.681], ["O", 0.5189, 0.6377, 0.7253], ["Si", 0.1158, 0.9255, 0.6341], ["Si", 0.473, 0.2829, 0.464], ["Si", 0.5486, 0.8791, 0.4913], ["O", 0.6613, 0.8079, 0.4689], ["O", 0.351, 0.2377, 0.9125], ["O", 0.1646, 0.3662, 0.8787], ["O", 0.1248, 0.6816, 0.887], ["Si", 0.0667, 0.7799, 0.5569], ["N", 0.6214, 0.1291, 0.5739], ["O", 0.5511, 0.8069, 0.9577], ["Si", 0.5328, 0.7068, 0.6819], ["Si", 0.0165, 0.1427, 0.689], ["O", 0.0803, 0.8126, 0.6647]]}, "definitions": "The barrier for holes is the channel's valence edge less the insulator's, and that for electrons is the insulator's conduction edge less the channel's. By our own rule, the glass's valence edge passes over one filled level for every 20 anions, which in oxides usually puts it 0.2 to 0.7 eV under the highest, and with nitrogen can put it further. Its conduction edge passes over up to as many empty levels that are spread over fewer than ten atoms.", "run_times": ["r²SCAN and HSE06 on the channel's crystal in our DFT code (8 atoms): 26 s on 16 vCPUs (Intel Xeon).", "melt, quench and vibrations of the glass with PET-MAD, 6 runs (119 atoms): 1,652 to 2,579 s each on 4 vCPUs (AMD EPYC).", "r²SCAN relaxation of the glass in our DFT code, 6 runs (119 atoms): 101 to 241 s each on 16 vCPUs (AMD EPYC, Intel Xeon).", "levels of the glass in our DFT code, once with HSE06 and twice with dielectric-dependent PBE0, 6 runs (119 atoms): 208 to 285 s each on 16 vCPUs (AMD EPYC).", "melt and quench of the insulator on the channel with PET-MAD, 10 runs (234 atoms): 752 to 1,175 s each on 16 vCPUs (AMD EPYC, Intel Xeon).", "r²SCAN relaxation of the stack in our DFT code, 10 runs (234 atoms): 81 to 253 s each on 16 vCPUs (AMD EPYC, Intel Xeon)."]}